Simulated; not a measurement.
{"formula": "CaCu2", "space_group": "C2/m", "property": "optical response and colour of a metal", "method": {"name": "r²SCAN", "program": "dft", "known_error": "In our tests on 21 metals, its reflectance near 633 nm missed the measured one by 4 percentage points in the median, but by 19 to 28 in copper, TiN and AuAl₂, and in an earlier test by 38 in VN."}, "notes": ["The spectrum is that of independent particles, without local fields or spin–orbit coupling. The free electrons' damping isn't calculated, but taken as 0.1 eV. The transitions between bands are smeared by 0.1 eV, and their lifetimes, which would smooth peaks and dips, are left out.", "A reflectance is a flat surface's at normal incidence, and the colour is that of its mirror reflection in daylight. They and ε are means over polarisations. The film is free-standing and has that mean ε, and the sunlight is AM1.5G. The sphere is far smaller than the wavelength, and a value for a range is a mean over photon energy.", "r²SCAN puts the filled d bands of Cu too high, so any transitions from them begin too low, in a true metal by some tenths of an eV.", "The lowest plasmon is taken as the first energy at which ε₁ rises through zero with an ε₂ under 2, or under 5 if that zero is sharp. The strongest peak of energy loss can lie far higher. Over 8 eV ε₁ often grazes zero, so the plasmon can be many eV wide, and another zero could have counted. Its energy hasn't been tested against measurement."], "caution": "The crystal's structure or ground state is in some doubt; see the notes after the results.", "structure": {"cell": {"a": 10.407, "b": 4.124, "c": 5.674, "beta": 108.8}, "sites": [["Ca", "4i", 0.1072, 0, 0.3078], ["Cu", "4i", 0.2196, 0, 0.8838], ["Cu", "4i", 0.3979, 0, 0.3024]], "relaxed_in": "r²SCAN", "starting_structure": "a calculated one from the Alexandria database"}, "values": {"unscreened_plasma_energy_of_free_electrons_eV": 5.2, "least_unscreened_plasma_energy_over_polarisations_eV": 3.89, "polarisation_of_plasmon_and_onset": "in the direction in which the crystal conducts best", "lowest_plasmon_eV": 8.87, "interband_onset_eV": null, "reflectance_percent": {"450 nm": 50, "550 nm": 55, "633 nm": 61, "650 nm": 63}, "permittivity_at_633_nm": {"ε1": -7.3, "ε2": 7.4}, "interband_ε2": {"0.5 eV": 74, "0.75 eV": 39, "1 eV": 29, "1.25 eV": 17, "1.5 eV": 9.6, "2 eV": 7.1, "3 eV": 6.9, "5 eV": 3.7}, "plasmonic_quality_−ε1/ε2_at_633_nm": 0.99, "colour_CIELAB": {"L*": 79, "a*": 3, "b*": 5, "C*": 6}, "sunlight_absorbed_by_an_opaque_piece_percent": 33, "daylight_through_a_10_nm_film_percent": 46, "width_of_hyperbolic_range_eV": 0.0, "absorption_of_a_small_sphere_in_water_um2_per_um3": {"400 to 700 nm": 27, "700 to 1350 nm": 6.9}, "mean_interband_ε2_from_800_to_2500_nm": 30}, "ground_state": {"method": "r²SCAN", "program": "dft", "energy_above_hull_meV_per_atom": 33, "magnetic_order": "none"}, "notes_on_the_results": {"notes": ["The free electrons' plasma energy is 5.20 eV (5.8 at 42° from c, 5.7 along b and 3.9 at 23° from a). The plasmon is given for light polarised in the direction in which the crystal conducts best. With the transitions between bands, the lowest plasmon lies at 8.87 eV, where that polarisation's ε₁ rises through zero and ε₂, with the free electrons' part, is 1.0.", "For light polarised in the direction in which the crystal conducts best, the ε₂ of the transitions between bands is already over 1 at 0.3 eV, the lowest energy that is looked at, so no onset is given. A clear window, in which it stays under 1 just above the plasmon, is looked for only where the plasmon lies under 5 eV.", "At 633 nm, by axis, ε is −13 + 7.5i along b, −9.6 + 7.2i at 52° from c and 0.55 + 7.5i at 33° from a. Depending on the polarisation, the reflectance runs from 36 to 77%, a contrast of 41 points.", "The absorption of a small sphere of it in water has no strong, clear peak between 0.5 and 5 eV, but rises to 109 μm² per μm³ by 5 eV. The sphere's plasmon needs ε₁ near −3.5 and a small ε₂.", "From 1.77 eV to 4.37 eV, ε₁ is negative for one polarisation and positive for another, and that is the widest of several such stretches. But to count as hyperbolic it has to be larger in size than ε₂ in both, and no such range is 0.05 eV wide. Within that stretch it comes nearest at 2.72 eV, where ε is −6.7 + 6.2i along b and 2.6 + 6.7i at 32° from a.", "The remaining notes are on the crystal's structure and ground state.", "Another structure of this formula, one built by analogy with a form of EuCu₂, in space group Imma, lies 11 meV per atom below the crystal."]}, "run_times": {"this_property": ["r²SCAN single point with independent-particle optics (6 atoms, 576 k-points, 94 bands, k·p interpolation between the k-points): 2.2 min on 4 vCPUs (Intel Xeon)."]}}